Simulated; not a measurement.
{"formula": "NaLi4AuO4", "space_group": "C2/m", "property": "Bader charges", "method": {"name": "r²SCAN, with Bader's analysis of the density", "program": "our DFT code", "known_error": "In our tests on over 100 crystals, our DFT code's and VASP's mean charges of an element differed by 0.01 e in the median, and by about 0.3 e at most, in perchlorates, where our DFT code's match a calculation with all the electrons."}, "notes": ["A Bader charge is not an oxidation state: in a salt it's usually smaller, and in an alloy it also counts how the atoms share the space.", "Our own script averages the atoms' charges, and gives any maximum of the density on a bond between two like atoms of a non-metal or metalloid to those atoms.", "The values leave out spin–orbit coupling.", "The remaining notes are on the crystal's structure and ground state.", "In our tests on compounds of Rh, Ir, Pd, Pt or Au with oxygen or a halogen, the gap in r²SCAN was typically 30 to 50% narrower than HSE06's, which may itself be too wide."], "values": {"mean_charges_e": {"Na": 0.85, "Li": 0.88, "Au": 0.96, "O": -1.34}, "mean_basin_volumes_Å3": {"Na": 8.4, "Li": 3.0, "Au": 22.8, "O": 16.3}}, "structure": {"cell": {"a": 4.748, "b": 9.73, "c": 4.748, "beta": 99.46}, "sites": [["Na", "2a", 0, 0, 0], ["Li", "4g", 0, 0.2785, 0], ["Li", "4h", 0, 0.2132, 0.5], ["Au", "2d", 0, 0.5, 0.5], ["O", "8j", 0.2236, 0.349, 0.7356]], "relaxed_in": "r²SCAN", "starting_structure": "a calculated one, made by putting other elements into a structure from the Materials Project or the Crystallography Open Database and relaxing it with the learned potential PET-OMat"}, "ground_state": {"method": "r²SCAN", "program": "our DFT code", "energy_above_hull_meV_per_atom": 3, "magnetic_order": "none"}, "run_times": {"this_property": ["Our DFT code, r²SCAN single point with Bader charges (10 atoms, 360 k-points): 19 s on 4 vCPUs (Intel Xeon)."]}}